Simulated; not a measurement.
{"material": "amorphous Mg₀.₆Ti₀.₄O₁.₄ on GaN", "family": "amorphous insulators on GaN and silicon carbide", "design": {"channel": "GaN", "host": "Mg", "guest": "Ti", "share": 0.4, "nitrogen": 0}, "what": "one periodic stack of amorphous Mg₀.₆Ti₀.₄O₁.₄ and GaN(0001), with two interfaces", "formula": "Ga120Mg30Ti20H18N120O79", "method": "Quenched from the melt with the learned potential PET-MAD, and partly relaxed in r²SCAN with the channel's inner planes held. The barriers use this stack's line-up, HSE06 edges for the channel, and dielectric-dependent PBE0 edges for the vibrating glass. The channel is two mirrored halves, whose backs are capped with hydrogen and face each other across a gap.", "check_against_measurements": {"summary": "Barriers for holes were compared with 18 photoemission values from three groups, mostly of simple oxides on GaN. A change of insulator within one group's values was 0.63 eV off, against 1.03 eV for predicting no change, but among the metal oxides alone it was hardly better than predicting no change. Barriers for electrons failed the same check (1.6 eV off, no better than no change), and oxynitrides, the interface's own dipole and the other properties are unchecked.", "properties": {"barrier for holes": {"bar": "missed, with an error in a change of 0.63 eV, where 0.5 was allowed and predicting no change gives 1.03", "least_change_taken_as_resolved": "0.65 eV"}}, "failed": {"barrier for electrons": "an error in a change of 1.63 eV, against a bar of 0.50 and 1.60 for predicting no change"}}, "known_limit": "Against 12 measured cases on GaN and SiC, ten of this method's conduction edges were within about 0.8 eV, as often high as low. MgO's was about 3 eV too low, and that of an oxide of Al and Ti 1.5 eV too high. So a change in the barrier for electrons between insulators was no better than predicting none.", "caveats": ["By our own rule, a cell is partly crystallised if its cations' strongest Bragg peak is over half a perfect crystal's. Glassy ones have 0.15 to 0.4 of it, and some lie between.", "The hybrid's gaps of these glasses can miss those of real films by about 2 eV either way. Silica's is 9.9 eV against a measured 8.9 (Afanas'ev and Stesmans, 2000), and MgO's barriers on GaN are 2.3 eV for holes and 0.1 for electrons, against a measured 1.2 and 2.8 (Supardan and colleagues, 2019)."], "why_null": "On GaN, this method put the conduction edge about 3 eV too low for MgO, and 1.5 eV too high for an oxide of Al and Ti, so it gives no barrier for electrons for insulators like those.", "against_photoemission": "This very pair wasn't compared. In the check's MgO on GaN, the insulator's conduction edge over the channel's valence edge is 2.91 eV below one group's measured value, and the barrier for holes is 1.12 eV above one group's measured value. This design may miss by another amount.", "quench_ps": 13.8, "partly_crystallised": false, "strongest_bragg_peak_of_the_cations": 0.356, "barriers_ev": {"electrons": null, "holes": 1.2}, "r2scan_gap_at_one_k_point_ev": 1.73, "largest_force_left_ev_angstrom": 0.212, "structure_from_learned_potential": {"lattice_angstrom": [[9.567, 5.524, 0.0], [-9.567, 5.524, 0.0], [0.0, 0.0, 45.903]], "sites_fractional": [["Ga", 0.0001, 0.4991, 0.6107], ["Ga", 0.1672, 0.8305, 0.6113], ["Ga", 0.0015, 0.9972, 0.6109], ["Ga", 0.1691, 0.3319, 0.6116], ["Ga", 0.3375, 0.6689, 0.6126], ["Ga", 0.3352, 0.1672, 0.6114], ["Ga", 0.502, 0.5003, 0.611], ["Ga", 0.6711, 0.8352, 0.6115], ["Ga", 0.5043, 0.9996, 0.6119], ["Ga", 0.6689, 0.3343, 0.6099], ["Ga", 0.8368, 0.6664, 0.6109], ["Ga", 0.8384, 0.1658, 0.6116], ["N", 0.1692, 0.6655, 0.5975], ["N", 0.3356, 0.9987, 0.598], ["N", 0.1675, 0.1646, 0.5971], ["N", 0.3346, 0.5009, 0.5975], ["N", 0.504, 0.8335, 0.5975], ["N", 0.5011, 0.3327, 0.5967], ["N", 0.6702, 0.6683, 0.5975], ["N", 0.8364, 0.9999, 0.597], ["N", 0.671, 0.1665, 0.5976], ["N", 0.8351, 0.5005, 0.5963], ["N", 0.0026, 0.8323, 0.5969], ["N", 0.0022, 0.3329, 0.5974], ["Ga", 0.1673, 0.6666, 0.555], ["Ga", 0.3337, 0.9999, 0.5552], ["Ga", 0.1668, 0.1665, 0.5548], ["Ga", 0.3333, 0.5003, 0.5551], ["Ga", 0.5003, 0.8331, 0.555], ["Ga", 0.4999, 0.3332, 0.5546], ["Ga", 0.6671, 0.667, 0.5549], ["Ga", 0.8336, 1.0, 0.5547], ["Ga", 0.6673, 0.1663, 0.5549], ["Ga", 0.8337, 0.5003, 0.5543], ["Ga", 0.0004, 0.8332, 0.5546], ["Ga", 0.0003, 0.3331, 0.5549], ["N", 0.0, 0.5, 0.5407], ["N", 0.1667, 0.8333, 0.5407], ["N", 0.0, 0.0, 0.5407], ["N", 0.1667, 0.3333, 0.5407], ["N", 0.3333, 0.6667, 0.5407], ["N", 0.3333, 0.1667, 0.5407], ["N", 0.5, 0.5, 0.5407], ["N", 0.6667, 0.8333, 0.5407], ["N", 0.5, 0.0, 0.5407], ["N", 0.6667, 0.3333, 0.5407], ["N", 0.8333, 0.6667, 0.5407], ["N", 0.8333, 0.1667, 0.5407], ["Ga", 0.0, 0.5, 0.4981], ["Ga", 0.1667, 0.8333, 0.4981], ["Ga", 0.0, 0.0, 0.4981], ["Ga", 0.1667, 0.3333, 0.4981], ["Ga", 0.3333, 0.6667, 0.4981], ["Ga", 0.3333, 0.1667, 0.4981], ["Ga", 0.5, 0.5, 0.4981], ["Ga", 0.6667, 0.8333, 0.4981], ["Ga", 0.5, 0.0, 0.4981], ["Ga", 0.6667, 0.3333, 0.4981], ["Ga", 0.8333, 0.6667, 0.4981], ["Ga", 0.8333, 0.1667, 0.4981], ["N", 0.1667, 0.6667, 0.4841], ["N", 0.3333, 1.0, 0.4841], ["N", 0.1667, 0.1667, 0.4841], ["N", 0.3333, 0.5, 0.4841], ["N", 0.5, 0.8333, 0.4841], ["N", 0.5, 0.3333, 0.4841], ["N", 0.6667, 0.6667, 0.4841], ["N", 0.8333, 1.0, 0.4841], ["N", 0.6667, 0.1667, 0.4841], ["N", 0.8333, 0.5, 0.4841], ["N", 0.0, 0.8333, 0.4841], ["N", 1.0, 0.3333, 0.4841], ["Ga", 0.1667, 0.6667, 0.4415], ["Ga", 0.3333, 1.0, 0.4415], ["Ga", 0.1667, 0.1667, 0.4415], ["Ga", 0.3333, 0.5, 0.4415], ["Ga", 0.5, 0.8333, 0.4415], ["Ga", 0.5, 0.3333, 0.4415], ["Ga", 0.6667, 0.6667, 0.4415], ["Ga", 0.8333, 1.0, 0.4415], ["Ga", 0.6667, 0.1667, 0.4415], ["Ga", 0.8333, 0.5, 0.4415], ["Ga", 0.0, 0.8333, 0.4415], ["Ga", 1.0, 0.3333, 0.4415], ["N", 0.0, 0.5, 0.4276], ["N", 0.1667, 0.8333, 0.4276], ["N", 0.0, 0.0, 0.4276], ["N", 0.1667, 0.3333, 0.4276], ["N", 0.3333, 0.6667, 0.4276], ["N", 0.3333, 0.1667, 0.4276], ["N", 0.5, 0.5, 0.4276], ["N", 0.6667, 0.8333, 0.4276], ["N", 0.5, 0.0, 0.4276], ["N", 0.6667, 0.3333, 0.4276], ["N", 0.8333, 0.6667, 0.4276], ["N", 0.8333, 0.1667, 0.4276], ["Ga", 0.0, 0.5, 0.3849], ["Ga", 0.1667, 0.8333, 0.3849], ["Ga", 0.0, 0.0, 0.3849], ["Ga", 0.1667, 0.3333, 0.3849], ["Ga", 0.3333, 0.6667, 0.3849], ["Ga", 0.3333, 0.1667, 0.3849], ["Ga", 0.5, 0.5, 0.3849], ["Ga", 0.6667, 0.8333, 0.3849], ["Ga", 0.5, 0.0, 0.3849], ["Ga", 0.6667, 0.3333, 0.3849], ["Ga", 0.8333, 0.6667, 0.3849], ["Ga", 0.8333, 0.1667, 0.3849], ["N", 0.1667, 0.6667, 0.371], ["N", 0.3333, 1.0, 0.371], ["N", 0.1667, 0.1667, 0.371], ["N", 0.3333, 0.5, 0.371], ["N", 0.5, 0.8333, 0.371], ["N", 0.5, 0.3333, 0.371], ["N", 0.6667, 0.6667, 0.371], ["N", 0.8333, 1.0, 0.371], ["N", 0.6667, 0.1667, 0.371], ["N", 0.8333, 0.5, 0.371], ["N", 0.0, 0.8333, 0.371], ["N", 1.0, 0.3333, 0.371], ["H", 0.3333, 1.0, 0.3488], ["H", 0.1667, 0.1667, 0.3488], ["H", 0.3333, 0.5, 0.3488], ["H", 0.5, 0.8333, 0.3488], ["H", 0.6667, 0.6667, 0.3488], ["H", 0.6667, 0.1667, 0.3488], ["H", 0.8333, 0.5, 0.3488], ["H", 0.0, 0.8333, 0.3488], ["H", 1.0, 0.3333, 0.3488], ["Ga", 0.9983, 0.497, 0.0002], ["Ga", 0.1707, 0.833, 0.9978], ["Ga", 0.0012, 0.0008, 0.9989], ["Ga", 0.1618, 0.3314, 0.0026], ["Ga", 0.351, 0.658, 0.9988], ["Ga", 0.3349, 0.1738, 0.0014], ["Ga", 0.4978, 0.5089, 0.0003], ["Ga", 0.6648, 0.8305, 0.0062], ["Ga", 0.4982, 0.0097, 0.9982], ["Ga", 0.6679, 0.3366, 0.9998], ["Ga", 0.8351, 0.6703, 0.0029], ["Ga", 0.8325, 0.1653, 0.9994], ["N", 0.1769, 0.6655, 0.0108], ["N", 0.3311, 0.002, 0.0137], ["N", 0.1635, 0.1651, 0.0142], ["N", 0.3269, 0.4915, 0.0165], ["N", 0.4998, 0.839, 0.0119], ["N", 0.5049, 0.3435, 0.0141], ["N", 0.6667, 0.6675, 0.0163], ["N", 0.8331, 0.998, 0.014], ["N", 0.6672, 0.168, 0.0135], ["N", 0.8344, 0.5018, 0.0148], ["N", 0.0069, 0.8376, 0.0135], ["N", 0.995, 0.3302, 0.0151], ["Ga", 0.168, 0.6665, 0.0552], ["Ga", 0.3326, 0.9998, 0.0562], ["Ga", 0.1664, 0.1663, 0.0568], ["Ga", 0.3325, 0.499, 0.0579], ["Ga", 0.4982, 0.8344, 0.0567], ["Ga", 0.5014, 0.3353, 0.0565], ["Ga", 0.6665, 0.6653, 0.0582], ["Ga", 0.835, 0.0014, 0.0571], ["Ga", 0.667, 0.1671, 0.0561], ["Ga", 0.8332, 0.4994, 0.0568], ["Ga", 0.002, 0.8348, 0.0563], ["Ga", 0.9991, 0.3332, 0.057], ["N", 0.0, 0.5, 0.0705], ["N", 0.1667, 0.8333, 0.0705], ["N", 0.0, 0.0, 0.0705], ["N", 0.1667, 0.3333, 0.0705], ["N", 0.3333, 0.6667, 0.0705], ["N", 0.3333, 0.1667, 0.0705], ["N", 0.5, 0.5, 0.0705], ["N", 0.6667, 0.8333, 0.0705], ["N", 0.5, 0.0, 0.0705], ["N", 0.6667, 0.3333, 0.0705], ["N", 0.8333, 0.6667, 0.0705], ["N", 0.8333, 0.1667, 0.0705], ["Ga", 0.0, 0.5, 0.1132], ["Ga", 0.1667, 0.8333, 0.1132], ["Ga", 0.0, 0.0, 0.1132], ["Ga", 0.1667, 0.3333, 0.1132], ["Ga", 0.3333, 0.6667, 0.1132], ["Ga", 0.3333, 0.1667, 0.1132], ["Ga", 0.5, 0.5, 0.1132], ["Ga", 0.6667, 0.8333, 0.1132], ["Ga", 0.5, 0.0, 0.1132], ["Ga", 0.6667, 0.3333, 0.1132], ["Ga", 0.8333, 0.6667, 0.1132], ["Ga", 0.8333, 0.1667, 0.1132], ["N", 0.1667, 0.6667, 0.1271], ["N", 0.3333, 1.0, 0.1271], ["N", 0.1667, 0.1667, 0.1271], ["N", 0.3333, 0.5, 0.1271], ["N", 0.5, 0.8333, 0.1271], ["N", 0.5, 0.3333, 0.1271], ["N", 0.6667, 0.6667, 0.1271], ["N", 0.8333, 1.0, 0.1271], ["N", 0.6667, 0.1667, 0.1271], ["N", 0.8333, 0.5, 0.1271], ["N", 0.0, 0.8333, 0.1271], ["N", 1.0, 0.3333, 0.1271], ["Ga", 0.1667, 0.6667, 0.1697], ["Ga", 0.3333, 1.0, 0.1697], ["Ga", 0.1667, 0.1667, 0.1697], ["Ga", 0.3333, 0.5, 0.1697], ["Ga", 0.5, 0.8333, 0.1697], ["Ga", 0.5, 0.3333, 0.1697], ["Ga", 0.6667, 0.6667, 0.1697], ["Ga", 0.8333, 1.0, 0.1697], ["Ga", 0.6667, 0.1667, 0.1697], ["Ga", 0.8333, 0.5, 0.1697], ["Ga", 0.0, 0.8333, 0.1697], ["Ga", 1.0, 0.3333, 0.1697], ["N", 0.0, 0.5, 0.1837], ["N", 0.1667, 0.8333, 0.1837], ["N", 0.0, 0.0, 0.1837], ["N", 0.1667, 0.3333, 0.1837], ["N", 0.3333, 0.6667, 0.1837], ["N", 0.3333, 0.1667, 0.1837], ["N", 0.5, 0.5, 0.1837], ["N", 0.6667, 0.8333, 0.1837], ["N", 0.5, 0.0, 0.1837], ["N", 0.6667, 0.3333, 0.1837], ["N", 0.8333, 0.6667, 0.1837], ["N", 0.8333, 0.1667, 0.1837], ["Ga", 0.0, 0.5, 0.2263], ["Ga", 0.1667, 0.8333, 0.2263], ["Ga", 0.0, 0.0, 0.2263], ["Ga", 0.1667, 0.3333, 0.2263], ["Ga", 0.3333, 0.6667, 0.2263], ["Ga", 0.3333, 0.1667, 0.2263], ["Ga", 0.5, 0.5, 0.2263], ["Ga", 0.6667, 0.8333, 0.2263], ["Ga", 0.5, 0.0, 0.2263], ["Ga", 0.6667, 0.3333, 0.2263], ["Ga", 0.8333, 0.6667, 0.2263], ["Ga", 0.8333, 0.1667, 0.2263], ["N", 0.1667, 0.6667, 0.2403], ["N", 0.3333, 1.0, 0.2403], ["N", 0.1667, 0.1667, 0.2403], ["N", 0.3333, 0.5, 0.2403], ["N", 0.5, 0.8333, 0.2403], ["N", 0.5, 0.3333, 0.2403], ["N", 0.6667, 0.6667, 0.2403], ["N", 0.8333, 1.0, 0.2403], ["N", 0.6667, 0.1667, 0.2403], ["N", 0.8333, 0.5, 0.2403], ["N", 0.0, 0.8333, 0.2403], ["N", 1.0, 0.3333, 0.2403], ["H", 0.3333, 1.0, 0.2625], ["H", 0.1667, 0.1667, 0.2625], ["H", 0.3333, 0.5, 0.2625], ["H", 0.5, 0.8333, 0.2625], ["H", 0.6667, 0.6667, 0.2625], ["H", 0.6667, 0.1667, 0.2625], ["H", 0.8333, 0.5, 0.2625], ["H", 0.0, 0.8333, 0.2625], ["H", 1.0, 0.3333, 0.2625], ["O", 0.8436, 0.1523, 0.9597], ["O", 0.2745, 0.3674, 0.8607], ["O", 0.1592, 0.2133, 0.9099], ["Mg", 0.2035, 0.4186, 0.7288], ["Ti", 0.1577, 0.8186, 0.9188], ["Mg", 0.4827, 0.8513, 0.8314], ["Mg", 0.7109, 0.1509, 0.8383], ["O", 0.1741, 0.8317, 0.9572], ["O", 0.7062, 0.0066, 0.6991], ["Ti", 0.0155, 0.8309, 0.6782], ["Ti", 0.2992, 0.2157, 0.8867], ["Mg", 0.8745, 0.833, 0.9392], ["O", 0.1843, 0.7321, 0.7626], ["Mg", 0.4526, 0.0404, 0.8855], ["O", 0.5052, 0.5034, 0.6506], ["O", 0.5105, 0.0014, 0.652], ["O", 0.4728, 0.2599, 0.8613], ["Mg", 0.6762, 0.167, 0.6706], ["Mg", 0.6526, 0.2632, 0.7833], ["O", 0.4982, 0.172, 0.6982], ["O", 0.7322, 0.7531, 0.8052], ["O", 0.9263, 0.1669, 0.7564], ["O", 0.9231, 0.6971, 0.7601], ["O", 0.7137, 0.8997, 0.7628], ["O", 0.9739, 0.3028, 0.9157], ["Mg", 0.3464, 0.0712, 0.827], ["O", 0.6709, 0.3359, 0.9588], ["O", 0.406, 0.725, 0.7976], ["O", 0.7946, 0.2424, 0.8027], ["O", 0.8189, 0.3421, 0.6951], ["O", 0.0097, 0.1438, 0.6992], ["O", 0.9537, 0.1199, 0.8663], ["Mg", 0.6587, 0.3244, 0.722], ["O", 0.6742, 0.3385, 0.6502], ["Mg", 0.3693, 0.2348, 0.7644], ["Mg", 0.732, 0.0607, 0.7417], ["O", 0.9877, 0.0169, 0.9581], ["O", 0.9914, 0.8097, 0.9097], ["Ti", 0.0035, 0.012, 0.8495], ["Ti", 0.4956, 0.5305, 0.725], ["O", 0.3163, 0.8411, 0.8961], ["O", 0.3837, 0.8857, 0.7039], ["Mg", 0.494, 0.5679, 0.9271], ["Mg", 0.81, 0.6587, 0.8279], ["O", 0.1087, 0.4938, 0.8683], ["Mg", 0.0095, 0.3359, 0.6732], ["O", 0.3839, 0.6769, 0.8566], ["O", 0.4735, 0.6145, 0.9698], ["O", 0.9674, 0.4777, 0.9611], ["Mg", 0.0007, 0.5757, 0.7386], ["Ti", 0.8353, 0.992, 0.6768], ["Mg", 0.0851, 0.3063, 0.8798], ["O", 0.0901, 0.4693, 0.7545], ["O", 0.1565, 0.9779, 0.694], ["O", 0.312, 0.5738, 0.9165], ["O", 0.1685, 0.3236, 0.6514], ["Ti", 0.7863, 0.9342, 0.8002], ["O", 0.1752, 0.9211, 0.8039], ["O", 0.4876, 0.0542, 0.9597], ["O", 0.6873, 0.846, 0.6525], ["Ti", 0.4326, 0.0339, 0.7267], ["Ti", 0.8286, 0.4911, 0.6746], ["O", 0.297, 0.0295, 0.7508], ["O", 0.2102, 0.2596, 0.751], ["Mg", 0.8277, 0.8123, 0.7413], ["O", 0.6698, 0.5364, 0.8626], ["O", 0.9727, 0.0315, 0.8119], ["O", 0.1994, 0.0807, 0.8583], ["Ti", 0.1309, 0.8729, 0.7684], ["O", 0.3757, 0.5644, 0.7509], ["Mg", 0.9745, 0.3263, 0.7841], ["Ti", 0.8102, 0.6847, 0.8865], ["Ti", 0.6226, 0.3678, 0.8858], ["Mg", 0.3379, 0.9997, 0.6692], ["O", 0.4501, 0.5064, 0.8132], ["O", 0.1734, 0.4751, 0.8064], ["O", 0.8442, 0.6645, 0.6514], ["O", 0.9436, 0.6332, 0.8551], ["O", 0.3352, 0.1679, 0.6516], ["O", 0.9879, 0.4938, 0.6509], ["Mg", 0.3329, 0.5021, 0.6706], ["Ti", 0.7401, 0.5382, 0.7653], ["O", 0.6115, 0.2064, 0.9076], ["Ti", 0.4766, 0.1923, 0.9408], ["O", 0.7827, 0.3377, 0.8637], ["O", 0.4848, 0.0212, 0.845], ["O", 0.703, 0.7083, 0.913], ["O", 0.8455, 0.1562, 0.6526], ["Mg", 0.782, 0.2544, 0.9344], ["O", 0.8534, 0.8412, 0.697], ["O", 0.6555, 0.6409, 0.7501], ["O", 0.3635, 0.2247, 0.9632], ["O", 0.9955, 0.9846, 0.6515], ["O", 0.5485, 0.3853, 0.7481], ["O", 0.1437, 0.3403, 0.9621], ["O", 0.5979, 0.1259, 0.7478], ["O", 0.1668, 0.4928, 0.6945], ["Mg", 0.5323, 0.3919, 0.8254], ["O", 0.4936, 0.3768, 0.912], ["O", 0.3432, 0.678, 0.6528], ["O", 0.6803, 0.4928, 0.6952], ["O", 0.1624, 0.8234, 0.6521], ["O", 0.3663, 0.384, 0.7023], ["O", 0.0189, 0.9576, 0.7533], ["O", 0.8025, 0.422, 0.7525], ["Mg", 0.5476, 0.6727, 0.7824], ["Ti", 0.0254, 0.1935, 0.9401], ["Ti", 0.3138, 0.5061, 0.8335], ["Mg", 0.165, 0.1561, 0.6712], ["Mg", 0.5078, 0.8344, 0.677], ["Ti", 0.9379, 0.4979, 0.8752], ["O", 0.9939, 0.6582, 0.697], ["Mg", 0.4967, 0.3372, 0.6718], ["Ti", 0.2654, 0.6518, 0.8877], ["O", 0.8705, 0.8243, 0.8585], ["O", 0.8102, 0.5117, 0.9051], ["Ti", 0.252, 0.6128, 0.7747], ["O", 0.5292, 0.6642, 0.6984], ["O", 0.0939, 0.6283, 0.9109], ["O", 0.3299, 0.0888, 0.9099], ["O", 0.4615, 0.2233, 0.8002], ["Mg", 0.1131, 0.4838, 0.9366], ["Mg", 0.6763, 0.664, 0.6716], ["O", 0.819, 0.6766, 0.9641], ["Mg", 0.8309, 0.5269, 0.9472], ["Mg", 0.1627, 0.6479, 0.6732], ["O", 0.7127, 0.488, 0.8029], ["O", 0.684, 0.9628, 0.8266], ["Ti", 0.0452, 0.1232, 0.7394]]}, "structure_after_r2scan": {"lattice_angstrom": [[9.567, 5.524, 0.0], [-9.567, 5.524, 0.0], [0.0, 0.0, 45.903]], "sites_fractional": [["Ga", 0.9984, 0.4978, 0.6106], ["Ga", 0.165, 0.8294, 0.611], ["Ga", 0.9989, 0.9953, 0.6105], ["Ga", 0.1672, 0.3306, 0.6115], ["Ga", 0.3353, 0.6679, 0.6122], ["Ga", 0.3337, 0.1671, 0.6113], ["Ga", 0.5005, 0.4995, 0.6113], ["Ga", 0.6695, 0.834, 0.6108], ["Ga", 0.5023, 0.9988, 0.6114], ["Ga", 0.6674, 0.3336, 0.6099], ["Ga", 0.8351, 0.6648, 0.6108], ["Ga", 0.8368, 0.1643, 0.6112], ["N", 0.1673, 0.6646, 0.5974], ["N", 0.3337, 0.9984, 0.5979], ["N", 0.1657, 0.1634, 0.5971], ["N", 0.3333, 0.4998, 0.5976], ["N", 0.5022, 0.8326, 0.5974], ["N", 0.4998, 0.3324, 0.5969], ["N", 0.6687, 0.6668, 0.5974], ["N", 0.8349, 0.9988, 0.5966], ["N", 0.6697, 0.166, 0.5975], ["N", 0.8338, 0.4994, 0.5963], ["N", 0.0005, 0.8307, 0.5967], ["N", 0.0009, 0.332, 0.5973], ["Ga", 0.1671, 0.6664, 0.555], ["Ga", 0.3334, 1.0, 0.5552], ["Ga", 0.1666, 0.1665, 0.5549], ["Ga", 0.3332, 0.5002, 0.5552], ["Ga", 0.5001, 0.8331, 0.5549], ["Ga", 0.4997, 0.3333, 0.5547], ["Ga", 0.6669, 0.6667, 0.5549], ["Ga", 0.8335, 1.0, 0.5545], ["Ga", 0.6672, 0.1664, 0.5549], ["Ga", 0.8336, 0.5002, 0.5544], ["Ga", 0.0001, 0.833, 0.5546], ["Ga", 0.0003, 0.3332, 0.5549], ["N", 0.0, 0.5, 0.5407], ["N", 0.1667, 0.8333, 0.5407], ["N", 0.0, 0.0, 0.5407], ["N", 0.1667, 0.3333, 0.5407], ["N", 0.3333, 0.6667, 0.5407], ["N", 0.3333, 0.1667, 0.5407], ["N", 0.5, 0.5, 0.5407], ["N", 0.6667, 0.8333, 0.5407], ["N", 0.5, 0.0, 0.5407], ["N", 0.6667, 0.3333, 0.5407], ["N", 0.8333, 0.6667, 0.5407], ["N", 0.8333, 0.1667, 0.5407], ["Ga", 0.0, 0.5, 0.4981], ["Ga", 0.1667, 0.8333, 0.4981], ["Ga", 0.0, 0.0, 0.4981], ["Ga", 0.1667, 0.3333, 0.4981], ["Ga", 0.3333, 0.6667, 0.4981], ["Ga", 0.3333, 0.1667, 0.4981], ["Ga", 0.5, 0.5, 0.4981], ["Ga", 0.6667, 0.8333, 0.4981], ["Ga", 0.5, 0.0, 0.4981], ["Ga", 0.6667, 0.3333, 0.4981], ["Ga", 0.8333, 0.6667, 0.4981], ["Ga", 0.8333, 0.1667, 0.4981], ["N", 0.1667, 0.6667, 0.4841], ["N", 0.3333, 1.0, 0.4841], ["N", 0.1667, 0.1667, 0.4841], ["N", 0.3333, 0.5, 0.4841], ["N", 0.5, 0.8333, 0.4841], ["N", 0.5, 0.3333, 0.4841], ["N", 0.6667, 0.6667, 0.4841], ["N", 0.8333, 1.0, 0.4841], ["N", 0.6667, 0.1667, 0.4841], ["N", 0.8333, 0.5, 0.4841], ["N", 0.0, 0.8333, 0.4841], ["N", 1.0, 0.3333, 0.4841], ["Ga", 0.1667, 0.6667, 0.4415], ["Ga", 0.3333, 1.0, 0.4415], ["Ga", 0.1667, 0.1667, 0.4415], ["Ga", 0.3333, 0.5, 0.4415], ["Ga", 0.5, 0.8333, 0.4415], ["Ga", 0.5, 0.3333, 0.4415], ["Ga", 0.6667, 0.6667, 0.4415], ["Ga", 0.8333, 1.0, 0.4415], ["Ga", 0.6667, 0.1667, 0.4415], ["Ga", 0.8333, 0.5, 0.4415], ["Ga", 0.0, 0.8333, 0.4415], ["Ga", 1.0, 0.3333, 0.4415], ["N", 0.0, 0.5, 0.4276], ["N", 0.1667, 0.8333, 0.4276], ["N", 0.0, 0.0, 0.4276], ["N", 0.1667, 0.3333, 0.4276], ["N", 0.3333, 0.6667, 0.4276], ["N", 0.3333, 0.1667, 0.4276], ["N", 0.5, 0.5, 0.4276], ["N", 0.6667, 0.8333, 0.4276], ["N", 0.5, 0.0, 0.4276], ["N", 0.6667, 0.3333, 0.4276], ["N", 0.8333, 0.6667, 0.4276], ["N", 0.8333, 0.1667, 0.4276], ["Ga", 0.0, 0.5, 0.3849], ["Ga", 0.1667, 0.8333, 0.3849], ["Ga", 0.0, 0.0, 0.3849], ["Ga", 0.1667, 0.3333, 0.3849], ["Ga", 0.3333, 0.6667, 0.3849], ["Ga", 0.3333, 0.1667, 0.3849], ["Ga", 0.5, 0.5, 0.3849], ["Ga", 0.6667, 0.8333, 0.3849], ["Ga", 0.5, 0.0, 0.3849], ["Ga", 0.6667, 0.3333, 0.3849], ["Ga", 0.8333, 0.6667, 0.3849], ["Ga", 0.8333, 0.1667, 0.3849], ["N", 0.1667, 0.6667, 0.371], ["N", 0.3333, 1.0, 0.371], ["N", 0.1667, 0.1667, 0.371], ["N", 0.3333, 0.5, 0.371], ["N", 0.5, 0.8333, 0.371], ["N", 0.5, 0.3333, 0.371], ["N", 0.6667, 0.6667, 0.371], ["N", 0.8333, 1.0, 0.371], ["N", 0.6667, 0.1667, 0.371], ["N", 0.8333, 0.5, 0.371], ["N", 0.0, 0.8333, 0.371], ["N", 1.0, 0.3333, 0.371], ["H", 0.3333, 1.0, 0.3488], ["H", 0.1667, 0.1667, 0.3488], ["H", 0.3333, 0.5, 0.3488], ["H", 0.5, 0.8333, 0.3488], ["H", 0.6667, 0.6667, 0.3488], ["H", 0.6667, 0.1667, 0.3488], ["H", 0.8333, 0.5, 0.3488], ["H", 0.0, 0.8333, 0.3488], ["H", 1.0, 0.3333, 0.3488], ["Ga", 0.9979, 0.4975, 0.0002], ["Ga", 0.1696, 0.8337, 0.998], ["Ga", 1.0, 0.0013, 0.9988], ["Ga", 0.1615, 0.3325, 0.0022], ["Ga", 0.3493, 0.6607, 0.9993], ["Ga", 0.3343, 0.1746, 0.0012], ["Ga", 0.4981, 0.5107, 0.0001], ["Ga", 0.662, 0.8282, 0.0045], ["Ga", 0.4977, 0.0113, 0.9977], ["Ga", 0.6681, 0.3377, 0.9994], ["Ga", 0.8347, 0.6707, 0.0027], ["Ga", 0.8311, 0.1649, 0.9992], ["N", 0.1761, 0.6665, 0.0112], ["N", 0.3309, 0.0031, 0.0136], ["N", 0.1629, 0.1661, 0.0141], ["N", 0.3272, 0.4932, 0.0162], ["N", 0.4996, 0.8407, 0.012], ["N", 0.5047, 0.3444, 0.0139], ["N", 0.6667, 0.6679, 0.0164], ["N", 0.8307, 0.9966, 0.0137], ["N", 0.6666, 0.1691, 0.0134], ["N", 0.8342, 0.5025, 0.0148], ["N", 0.006, 0.8383, 0.0136], ["N", 0.9946, 0.3303, 0.015], ["Ga", 0.168, 0.6667, 0.0552], ["Ga", 0.3327, 0.0001, 0.056], ["Ga", 0.1661, 0.1664, 0.0566], ["Ga", 0.3324, 0.4989, 0.0577], ["Ga", 0.4988, 0.835, 0.0564], ["Ga", 0.5015, 0.3356, 0.0562], ["Ga", 0.6666, 0.6657, 0.058], ["Ga", 0.8343, 0.0007, 0.0566], ["Ga", 0.6669, 0.1672, 0.0559], ["Ga", 0.833, 0.4994, 0.0567], ["Ga", 0.0018, 0.8349, 0.0562], ["Ga", 0.9989, 0.333, 0.0568], ["N", 0.0, 0.5, 0.0705], ["N", 0.1667, 0.8333, 0.0705], ["N", 0.0, 0.0, 0.0705], ["N", 0.1667, 0.3333, 0.0705], ["N", 0.3333, 0.6667, 0.0705], ["N", 0.3333, 0.1667, 0.0705], ["N", 0.5, 0.5, 0.0705], ["N", 0.6667, 0.8333, 0.0705], ["N", 0.5, 0.0, 0.0705], ["N", 0.6667, 0.3333, 0.0705], ["N", 0.8333, 0.6667, 0.0705], ["N", 0.8333, 0.1667, 0.0705], ["Ga", 0.0, 0.5, 0.1132], ["Ga", 0.1667, 0.8333, 0.1132], ["Ga", 0.0, 0.0, 0.1132], ["Ga", 0.1667, 0.3333, 0.1132], ["Ga", 0.3333, 0.6667, 0.1132], ["Ga", 0.3333, 0.1667, 0.1132], ["Ga", 0.5, 0.5, 0.1132], ["Ga", 0.6667, 0.8333, 0.1132], ["Ga", 0.5, 0.0, 0.1132], ["Ga", 0.6667, 0.3333, 0.1132], ["Ga", 0.8333, 0.6667, 0.1132], ["Ga", 0.8333, 0.1667, 0.1132], ["N", 0.1667, 0.6667, 0.1271], ["N", 0.3333, 1.0, 0.1271], ["N", 0.1667, 0.1667, 0.1271], ["N", 0.3333, 0.5, 0.1271], ["N", 0.5, 0.8333, 0.1271], ["N", 0.5, 0.3333, 0.1271], ["N", 0.6667, 0.6667, 0.1271], ["N", 0.8333, 1.0, 0.1271], ["N", 0.6667, 0.1667, 0.1271], ["N", 0.8333, 0.5, 0.1271], ["N", 0.0, 0.8333, 0.1271], ["N", 1.0, 0.3333, 0.1271], ["Ga", 0.1667, 0.6667, 0.1697], ["Ga", 0.3333, 1.0, 0.1697], ["Ga", 0.1667, 0.1667, 0.1697], ["Ga", 0.3333, 0.5, 0.1697], ["Ga", 0.5, 0.8333, 0.1697], ["Ga", 0.5, 0.3333, 0.1697], ["Ga", 0.6667, 0.6667, 0.1697], ["Ga", 0.8333, 1.0, 0.1697], ["Ga", 0.6667, 0.1667, 0.1697], ["Ga", 0.8333, 0.5, 0.1697], ["Ga", 0.0, 0.8333, 0.1697], ["Ga", 1.0, 0.3333, 0.1697], ["N", 0.0, 0.5, 0.1837], ["N", 0.1667, 0.8333, 0.1837], ["N", 0.0, 0.0, 0.1837], ["N", 0.1667, 0.3333, 0.1837], ["N", 0.3333, 0.6667, 0.1837], ["N", 0.3333, 0.1667, 0.1837], ["N", 0.5, 0.5, 0.1837], ["N", 0.6667, 0.8333, 0.1837], ["N", 0.5, 0.0, 0.1837], ["N", 0.6667, 0.3333, 0.1837], ["N", 0.8333, 0.6667, 0.1837], ["N", 0.8333, 0.1667, 0.1837], ["Ga", 0.0, 0.5, 0.2263], ["Ga", 0.1667, 0.8333, 0.2263], ["Ga", 0.0, 0.0, 0.2263], ["Ga", 0.1667, 0.3333, 0.2263], ["Ga", 0.3333, 0.6667, 0.2263], ["Ga", 0.3333, 0.1667, 0.2263], ["Ga", 0.5, 0.5, 0.2263], ["Ga", 0.6667, 0.8333, 0.2263], ["Ga", 0.5, 0.0, 0.2263], ["Ga", 0.6667, 0.3333, 0.2263], ["Ga", 0.8333, 0.6667, 0.2263], ["Ga", 0.8333, 0.1667, 0.2263], ["N", 0.1667, 0.6667, 0.2403], ["N", 0.3333, 1.0, 0.2403], ["N", 0.1667, 0.1667, 0.2403], ["N", 0.3333, 0.5, 0.2403], ["N", 0.5, 0.8333, 0.2403], ["N", 0.5, 0.3333, 0.2403], ["N", 0.6667, 0.6667, 0.2403], ["N", 0.8333, 1.0, 0.2403], ["N", 0.6667, 0.1667, 0.2403], ["N", 0.8333, 0.5, 0.2403], ["N", 0.0, 0.8333, 0.2403], ["N", 1.0, 0.3333, 0.2403], ["H", 0.3333, 1.0, 0.2625], ["H", 0.1667, 0.1667, 0.2625], ["H", 0.3333, 0.5, 0.2625], ["H", 0.5, 0.8333, 0.2625], ["H", 0.6667, 0.6667, 0.2625], ["H", 0.6667, 0.1667, 0.2625], ["H", 0.8333, 0.5, 0.2625], ["H", 0.0, 0.8333, 0.2625], ["H", 1.0, 0.3333, 0.2625], ["O", 0.8391, 0.1514, 0.9596], ["O", 0.2709, 0.3672, 0.8621], ["O", 0.1526, 0.2131, 0.9104], ["Mg", 0.1944, 0.427, 0.7311], ["Ti", 0.1542, 0.8176, 0.9192], ["Mg", 0.4791, 0.8589, 0.8307], ["Mg", 0.7006, 0.158, 0.8369], ["O", 0.1711, 0.8316, 0.9577], ["O", 0.6971, 0.0018, 0.6977], ["Ti", 0.0106, 0.8279, 0.678], ["Ti", 0.2948, 0.221, 0.8858], ["Mg", 0.8747, 0.8339, 0.939], ["O", 0.1818, 0.747, 0.7627], ["Mg", 0.4472, 0.0443, 0.885], ["O", 0.5026, 0.5033, 0.651], ["O", 0.5062, 0.0012, 0.6515], ["O", 0.4683, 0.2677, 0.8623], ["Mg", 0.6735, 0.1634, 0.6701], ["Mg", 0.5964, 0.2317, 0.7825], ["O", 0.4909, 0.1708, 0.6982], ["O", 0.7244, 0.7552, 0.8063], ["O", 0.9049, 0.1722, 0.7523], ["O", 0.9157, 0.7001, 0.7608], ["O", 0.709, 0.8915, 0.7623], ["O", 0.9703, 0.3034, 0.916], ["Mg", 0.3249, 0.0646, 0.8275], ["O", 0.672, 0.3381, 0.9587], ["O", 0.417, 0.7515, 0.7946], ["O", 0.7561, 0.2371, 0.7996], ["O", 0.8144, 0.3341, 0.6941], ["O", 0.0021, 0.1381, 0.6982], ["O", 0.9478, 0.1212, 0.8663], ["Mg", 0.6618, 0.3168, 0.7223], ["O", 0.6711, 0.338, 0.65], ["Mg", 0.3529, 0.2369, 0.7642], ["Mg", 0.7099, 0.0408, 0.7404], ["O", 0.9857, 0.0176, 0.9582], ["O", 0.9906, 0.8108, 0.9094], ["Ti", 0.9975, 0.0145, 0.849], ["Ti", 0.4888, 0.5527, 0.7244], ["O", 0.312, 0.8451, 0.896], ["O", 0.3715, 0.8841, 0.7028], ["Mg", 0.4975, 0.5747, 0.9272], ["Mg", 0.8087, 0.662, 0.8272], ["O", 0.1084, 0.4961, 0.8692], ["Mg", 0.0034, 0.3318, 0.6735], ["O", 0.3828, 0.6858, 0.8567], ["O", 0.4814, 0.6243, 0.9701], ["O", 0.9707, 0.4846, 0.9613], ["Mg", 0.0067, 0.5962, 0.739], ["Ti", 0.8293, 0.9877, 0.6762], ["Mg", 0.0792, 0.306, 0.8801], ["O", 0.0893, 0.4829, 0.7564], ["O", 0.1524, 0.9751, 0.6937], ["O", 0.3129, 0.579, 0.9167], ["O", 0.165, 0.3209, 0.6514], ["Ti", 0.7787, 0.9348, 0.8004], ["O", 0.1555, 0.9203, 0.8049], ["O", 0.4892, 0.0561, 0.9592], ["O", 0.6842, 0.8438, 0.6516], ["Ti", 0.4157, 0.0304, 0.7261], ["Ti", 0.8246, 0.487, 0.6747], ["O", 0.2858, 0.0346, 0.7512], ["O", 0.1965, 0.2627, 0.7498], ["Mg", 0.8199, 0.8046, 0.7417], ["O", 0.6681, 0.541, 0.8627], ["O", 0.9651, 0.0339, 0.8115], ["O", 0.193, 0.0828, 0.8587], ["Ti", 0.1182, 0.8783, 0.7689], ["O", 0.3711, 0.5757, 0.751], ["Mg", 0.9116, 0.3321, 0.7738], ["Ti", 0.8081, 0.6879, 0.886], ["Ti", 0.6203, 0.3739, 0.8864], ["Mg", 0.3327, 0.9983, 0.6686], ["O", 0.4457, 0.5154, 0.8137], ["O", 0.1872, 0.5116, 0.8093], ["O", 0.8401, 0.6604, 0.6513], ["O", 0.942, 0.6342, 0.8541], ["O", 0.3314, 0.1685, 0.6516], ["O", 0.9855, 0.4917, 0.6508], ["Mg", 0.3257, 0.4986, 0.6703], ["Ti", 0.7332, 0.5244, 0.7655], ["O", 0.608, 0.2091, 0.9073], ["Ti", 0.4737, 0.1935, 0.9405], ["O", 0.7802, 0.3405, 0.863], ["O", 0.4733, 0.0251, 0.8441], ["O", 0.704, 0.715, 0.9129], ["O", 0.8421, 0.1523, 0.6519], ["Mg", 0.7744, 0.2486, 0.9339], ["O", 0.8458, 0.8358, 0.6966], ["O", 0.6444, 0.6254, 0.7502], ["O", 0.36, 0.2245, 0.9631], ["O", 0.9897, 0.98, 0.651], ["O", 0.5578, 0.3561, 0.7532], ["O", 0.1432, 0.3432, 0.962], ["O", 0.5799, 0.1082, 0.7469], ["O", 0.1625, 0.4903, 0.6948], ["Mg", 0.5221, 0.3947, 0.8255], ["O", 0.4993, 0.3877, 0.9132], ["O", 0.3378, 0.6758, 0.6524], ["O", 0.6805, 0.4894, 0.6959], ["O", 0.158, 0.8222, 0.6516], ["O", 0.3753, 0.3972, 0.7037], ["O", 0.0069, 0.962, 0.7529], ["O", 0.82, 0.4291, 0.7509], ["Mg", 0.5446, 0.6768, 0.7828], ["Ti", 0.0244, 0.1951, 0.9401], ["Ti", 0.3118, 0.5128, 0.8353], ["Mg", 0.156, 0.1488, 0.6705], ["Mg", 0.5022, 0.8373, 0.676], ["Ti", 0.9347, 0.4997, 0.8746], ["O", 0.992, 0.6582, 0.6968], ["Mg", 0.4947, 0.3376, 0.673], ["Ti", 0.2636, 0.6557, 0.8881], ["O", 0.8692, 0.8264, 0.8583], ["O", 0.8097, 0.5156, 0.9046], ["Ti", 0.2508, 0.6302, 0.7764], ["O", 0.5269, 0.6798, 0.6974], ["O", 0.0918, 0.6299, 0.9112], ["O", 0.3314, 0.0974, 0.9099], ["O", 0.4285, 0.2211, 0.802], ["Mg", 0.1117, 0.4849, 0.9364], ["Mg", 0.6747, 0.6646, 0.6712], ["O", 0.8193, 0.6772, 0.9639], ["Mg", 0.8316, 0.528, 0.9467], ["Mg", 0.1582, 0.6465, 0.6731], ["O", 0.7056, 0.4899, 0.8035], ["O", 0.6811, 0.9709, 0.8268], ["Ti", 0.0294, 0.126, 0.7389]]}, "definitions": "The barrier for holes is the channel's valence edge less the insulator's, and that for electrons is the insulator's conduction edge less the channel's. By our own rule, the glass's valence edge passes over one filled level for every 20 anions, which in oxides usually puts it 0.2 to 0.7 eV under the highest, and with nitrogen can put it further. Its conduction edge passes over up to as many empty levels that are spread over fewer than ten atoms.", "run_times": ["r²SCAN and HSE06 on the channel's crystal (4 atoms): 11 s on 16 vCPUs (Intel Xeon).", "melt, quench and vibrations of the glass with PET-MAD, 6 runs (120 atoms): 4,976 to 8,808 s each on 4 vCPUs (AMD EPYC).", "r²SCAN relaxation of the glass in the DFT code, 6 runs (120 atoms): 245 to 860 s each on 16 vCPUs (AMD EPYC, Intel Xeon).", "levels of the glass in the DFT code, once with HSE06 and twice with dielectric-dependent PBE0, 6 runs (120 atoms): 356 to 1,437 s each on 16 vCPUs (AMD EPYC, Intel Xeon).", "melt and quench of the insulator on the channel with PET-MAD, 10 runs (297 atoms): 1,451 to 3,775 s each on 16 vCPUs (AMD EPYC).", "r²SCAN relaxation of the stack in the DFT code, 10 runs (387 atoms): 356 to 854 s each on 16 vCPUs (Intel Xeon)."]}